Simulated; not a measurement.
{"formula": "Tl2TiI4Br2", "space_group": "C2/m", "property": "relaxed structure and formation energy", "method": {"name": "r²SCAN+rVV10", "program": "our DFT code"}, "notes": ["The values with spin–orbit coupling rest on a further run, with no atom moved. All the others leave it out. In our tests on six compounds, our DFT code and VASP differed by 0.01 eV per atom on average in the coupling's effect on the formation energy.", "The hull is built from a list of measured and predicted phases of these elements, in the same method. Most of those were relaxed by a learned potential and then loosely by DFT, which in a few left the potential's cell as it was.", "In our tests the cohesive energies of 22 transition metals missed by 0.4 eV per atom on average, and a compound carries its elements' errors in proportion.", "Without spin–orbit coupling, which lowers free atoms of Tl, Pb, Bi and Po, the cohesive energy is too high.", "Our list of phases has no other structure of this formula, so none was compared."], "caution": "Some of these results are doubtful; see the notes after them.", "values": {"formation_energy_eV_per_atom": -0.937, "energy_above_hull_meV_per_atom": 7, "cohesive_energy_eV_per_atom": 2.98, "band_gap_eV": 1.02, "gap_is_direct": true, "least_direct_gap_eV": 1.02, "density_g_per_cm3": 6.02, "volume_Å3_per_atom": 34.48, "magnetic_order": "none", "formation_energy_with_spin_orbit_eV_per_atom": -0.89, "band_gap_with_spin_orbit_eV": 0.93, "least_direct_gap_with_spin_orbit_eV": 0.95, "dimensions_of_bonding": 3, "is_polar": false, "nearest_neighbours_Å": {"Ti–Br": 2.47, "Ti–I": 2.76, "Tl–Br": 3.39}, "neighbours": {"Tl": "3 Br (1 at 3.39 and 2 at 3.94 Å) and 8 I at 3.62 to 3.90 Å [1 more Br at 4.59 Å]", "Ti": "2 Br at 2.47 Å (180° apart) and 4 I at 2.76 Å [TiBr₂I₄ octahedron]", "I": "1 Ti at 2.76 Å and 2 Tl at 3.62 and 3.63 Å", "Br": "1 Ti at 2.47 Å and 3 Tl (1 at 3.39 and 2 at 3.94 Å)"}, "lowest_mixture_of_other_formulas": [{"formula": "Tl2TiI6", "space_group": "P2_1/c", "share_of_atoms": 0.667, "formation_energy_eV_per_atom": -0.81, "structure_is_from": "Alexandria"}, {"formula": "Tl2TiBr6", "space_group": "P2_1/c", "share_of_atoms": 0.333, "formation_energy_eV_per_atom": -1.214, "structure_is_from": "Alexandria"}], "energy_above_that_mixture_meV_per_atom": 7}, "structure": {"cell": {"a": 12.773, "b": 7.875, "c": 7.975, "beta": 129.32}, "sites": [["Tl", "4i", 0.2481, 0, 0.7711], ["Ti", "2a", 0, 0, 0], ["I", "8j", 0.0349, 0.2468, 0.2779], ["Br", "4i", 0.2456, 0, 0.1931]], "relaxed_in": "r²SCAN+rVV10", "before_relaxation": {"source": "a calculated one from the Alexandria database", "space_group": "C2/m", "cell": {"a": 13.276, "b": 8.024, "c": 8.04, "beta": 126.78}, "sites": [["Tl", "4i", 0.242, 0, 0.7326], ["Ti", "2a", 0, 0, 0], ["I", "8j", 0.0404, 0.245, 0.2805], ["Br", "4i", 0.228, 0, 0.1566]]}}, "notes_on_the_results": {"notes": ["DFT reaches this structure both by itself and after a learned potential has taken the relaxation's first steps. No distortion of lower symmetry was looked for, except any that an order of spins or orbitals brings, so the crystal may be unstable against one.", "Through its 8 I and 3 Br, Tl shares faces with 4 Tl and 3 Ti, edges with 2 Tl and 1 Ti, and corners with 10 Tl. Through its 4 I and 2 Br, Ti shares faces with 6 Tl, and edges with 2 Tl.", "The formation energy is relative to hcp Tl, ω-Ti (lower in r²SCAN+rVV10 than its usual form), solid I₂ and solid Br₂.", "No moments survive from a start with parallel spins.", "The band gap is direct, at Γ. The valence bands are as high at a point near k = (0.21, 0, 0.01), to within 0.01 eV. Here k is in the reciprocal axes of the conventional cell.", "At its size, the gap in r²SCAN+rVV10 is typically 20 to 40% too narrow, by our tests, and can be under half the real one."], "on_the_method": {"known_error": "On compounds with a large volume per atom in our tests, it missed measured formation enthalpies by 0.06 eV per atom and volumes by 1.7% on average. Its competing phases and elements may have used any of our builds. Put on one zero, their energies agreed within 0.13 meV per atom in nine of ten, but about one magnetic run in fifty ended in another state."}}, "run_times": {"relaxation_and_ground_state": ["The learned potential PET-MAD, first guess at the structure, which DFT may not use (9 atoms): 12 s on 4 vCPUs (AMD EPYC).", "Our DFT code, r²SCAN+rVV10 single point, 3 runs (9 atoms): from 11 s (24 k-points) to 20 s (3×3×3 k-mesh, spin-polarised) on 4 vCPUs (Intel Xeon), summing to 50 s.", "Our DFT code, r²SCAN+rVV10 relaxation, 3 runs (9 atoms): from 17 s (24 k-points, 5 steps) to 38 s (3×3×3 k-mesh, 8 steps) on 4 vCPUs (Intel Xeon), summing to 79 s.", "Our DFT code, r²SCAN+rVV10 relaxation (9 atoms, 5×5×5 k-mesh, 5 steps): 12 s on 16 vCPUs (Intel Xeon).", "Our DFT code, r²SCAN+rVV10 single point with band energies (9 atoms, 3×3×3 k-mesh, bands at 78 k-points): 9 s on 16 vCPUs (Intel Xeon).", "Our DFT code, r²SCAN+rVV10 single point with band energies (9 atoms, 3×3×3 k-mesh, bands at 15 k-points): 19 s on 4 vCPUs (Intel Xeon).", "Our DFT code, r²SCAN+rVV10+SOC single point with band energies (9 atoms, 24 k-points, bands at 11 k-points): 18 s on 16 vCPUs (Intel Xeon).", "Together these used 21 vCPU-minutes."]}}